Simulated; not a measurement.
{"formula": "CsKNaF3", "space_group": "P2_1/m", "property": "spin–orbit splittings at the band edges", "method": {"name": "r²SCAN with spin–orbit coupling", "program": "dft", "known_error": "In our tests on 11 semiconductors with no atom heavier than tellurium, r²SCAN's split-off energies were typically 5% under the measured ones (in Carrier and Wei, arXiv:cond-mat/0403409), while its gaps are usually too narrow, and its spin splittings have had only one test against measurement (Sakano et al., arXiv:1205.3005)."}, "notes": ["The bands, and so the gap, were made self-consistent with spin–orbit coupling, with no atom moved.", "The crystal has an inversion, which with time reversal keeps every level twofold, so no band's spins are split.", "The remaining notes are on the crystal's structure and ground state.", "The gap of a halide in r²SCAN is typically 25 to 35% too narrow, by our tests."], "values": {"r²SCAN_gap_without_the_coupling_eV": 6.47, "r²SCAN_gap_with_the_coupling_eV": 6.46, "valence_top_at": "Γ", "conduction_bottom_at": "Γ", "valence_spin_splitting_meV": 0, "valence_spin_splitting_coefficient_α_eV_Å": 0, "conduction_spin_splitting_meV": 0, "conduction_spin_splitting_coefficient_α_eV_Å": 0}, "structure": {"cell": {"a": 6.507, "b": 3.92, "c": 9.214, "beta": 102.63}, "sites": [["Cs", "2e", 0.1555, 0.25, 0.1831], ["K", "2e", 0.7369, 0.25, 0.4446], ["Na", "2e", 0.3763, 0.25, 0.8591], ["F", "2e", 0.0715, 0.25, 0.6725], ["F", "2e", 0.5347, 0.25, 0.6654], ["F", "2e", 0.6904, 0.25, 0.0386]], "relaxed_in": "r²SCAN", "starting_structure": "a calculated one from the Alexandria database"}, "ground_state": {"method": "r²SCAN", "program": "dft", "energy_above_hull_meV_per_atom": 35, "magnetic_order": "none"}, "notes_on_the_results": {"notes": ["Without the coupling, neither edge is a threefold level that lies clear of the other bands, so no split-off energy is given."]}, "run_times": {"this_property": ["r²SCAN+SOC single point with band energies (12 atoms, 48 k-points, with a search for the band edges over many further k-points): 10 s on 16 vCPUs (Intel Xeon)."]}}